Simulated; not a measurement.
{"formula": "Ag2BeGeO4", "space_group": "I-4", "property": "elastic stiffness", "method": {"name": "r²SCAN, from the stresses under strains of about 1% with the atoms relaxed, at 0 K", "program": "dft", "known_error": "In our tests of r²SCAN on semiconductors and insulators without moments, the bulk modulus was typically 6% from the measured one (167 crystals), and the shear modulus 4%, mostly too high (57)."}, "notes": ["The constants are the independent ones, in Voigt's notation, with x along a and y in the plane of a and b.", "The first three moduli are a polycrystal's, as Hill's means of Reuss's and Voigt's bounds, and they give the sound speeds and the Debye temperature. The hydrostatic bulk modulus is a single crystal's, in the limit of zero pressure. The minimum conductivity is Cahill's estimate of what vibrations alone would carry in the same solid fully disordered, at high temperature, and isn't the crystal's.", "An elastically stable crystal can still have unstable vibrations.", "The remaining notes are on the crystal's structure and ground state.", "r²SCAN puts Cu's and Ag's filled d levels too high, so such a compound's gap is typically 0.8 to 1.5 eV too narrow, and can close."], "structure": {"cell": {"a": 4.955, "c": 7.67}, "sites": [["Ag", "2a", 0, 0, 0], ["Ag", "2c", 0, 0.5, 0.25], ["Be", "2b", 0, 0, 0.5], ["Ge", "2d", 0, 0.5, 0.75], ["O", "8g", 0.134, 0.2408, 0.6194]], "relaxed_in": "r²SCAN", "starting_structure": "a calculated one from the Alexandria database"}, "values": {"bulk_modulus_GPa": 130, "shear_modulus_GPa": 32.4, "young_modulus_GPa": 89.8, "poisson_ratio": 0.38, "elastically_stable": true, "elastic_constants_GPa": {"C11": 191, "C12": 113, "C13": 110, "C33": 140, "C44": 29.5, "C66": 44.6, "C16": 1.3}, "density_g_per_cm3": 6.37, "hydrostatic_bulk_modulus_GPa": 128, "bulk_modulus_bounds_GPa": [128, 132], "shear_modulus_bounds_GPa": [31.5, 33.4], "universal_anisotropy_index": 0.33, "bulk_over_shear_modulus": 4.0, "young_moduli_along_x_y_z_GPa": [98.1, 98.1, 61.0], "linear_compressibilities_along_x_y_z_per_TPa": [1.64, 1.64, 4.57], "longitudinal_sound_speed_km_per_s": 5.21, "transverse_sound_speed_km_per_s": 2.26, "mean_sound_speed_km_per_s": 2.55, "debye_temperature_K": 334, "minimum_lattice_thermal_conductivity_W_per_m_K": 1.0}, "ground_state": {"method": "r²SCAN", "program": "dft", "energy_above_hull_meV_per_atom": 19, "magnetic_order": "none"}, "run_times": {"this_property": ["r²SCAN relaxation in a fixed cell for the elastic constants, 5 runs (8 atoms, 6×6×6 k-mesh): from 22 s (1 step) to 55 s (5 steps) on 4 vCPUs, summing to 3.2 min."]}}